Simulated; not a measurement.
{"formula": "NaBaLaH6", "space_group": "P3", "property": "relaxed structure and formation energy", "method": {"name": "r²SCAN", "program": "dft", "known_error": "On compounds other than oxides and halides in our tests, it missed measured formation enthalpies by 0.06 eV per atom and volumes by 1.6% on average. Its competing phases and elements may have used any of our builds. Put on one zero, their energies agreed within 0.13 meV per atom in nine of ten, but about one magnetic run in fifty ended in another state."}, "notes": ["A learned potential took the relaxation's first steps, and DFT finished it. No distortion of lower symmetry was looked for, except any that an order of spins or orbitals brings, so the crystal may be unstable against one.", "The hull is built from a list of measured and predicted phases of these elements, in the same method. Most of those were relaxed by a learned potential and then loosely by DFT, which in a few left the potential's cell as it was.", "The formation energy leaves out zero-point energy, which matters with so much hydrogen.", "A label such as H1 counts that element's sites, in the structure's order.", "The formation energy is relative to bcc Na, bcc Ba, double hcp La and H₂ molecules.", "Our list of phases has no other structure of this formula, so none was compared.", "The gap in r²SCAN is typically 20 to 30% too narrow, by our tests."], "structure": {"cell": {"a": 6.298, "c": 3.982}, "sites": [["Na", "1a", 0, 0, 0], ["Ba", "1b", "1/3", "2/3", 0.2386], ["La", "1c", "2/3", "1/3", 0.719], ["H", "3d", 0.0588, 0.6898, 0.7375], ["H", "3d", 0.4088, 0.1242, 0.2125]], "relaxed_in": "r²SCAN", "before_relaxation": {"source": "a calculated one, made by putting other elements into a structure from the Materials Project or the Crystallography Open Database and relaxing it with the learned potential PET-OMat", "space_group": "P3", "cell": {"a": 6.324, "c": 3.973}, "sites": [["Na", "1a", 0, 0, 0], ["Ba", "1b", "1/3", "2/3", 0.2449], ["La", "1c", "2/3", "1/3", 0.7266], ["H", "3d", 0.0574, 0.6887, 0.7442], ["H", "3d", 0.4122, 0.1234, 0.2203]]}}, "values": {"formation_energy_eV_per_atom": -0.555, "energy_above_hull_meV_per_atom": 25, "cohesive_energy_eV_per_atom": 2.89, "band_gap_eV": 3.05, "gap_is_direct": false, "least_direct_gap_eV": 3.5, "density_g_per_cm3": 3.71, "volume_Å3_per_atom": 15.2, "magnetic_order": "none", "dimensions_of_bonding": 3, "is_polar": true, "nearest_neighbours_Å": {"La–H": 2.37, "Na–H": 2.4, "Ba–H": 2.68}, "neighbours": {"Na": "6 H (3 at 2.40 and 3 at 2.44 Å)", "Ba": "9 H (3 at 2.68 and 6 at 2.69 Å) [BaH₉ tricapped trigonal prism]", "La": "9 H (3 at 2.37, 3 at 2.47 and 3 at 2.51 Å)", "H1": "1 La at 2.37 Å, 1 Na at 2.40 Å and 2 Ba at 2.69 Å", "H2": "1 Na at 2.44 Å, 2 La at 2.47 and 2.51 Å and 1 Ba at 2.68 Å"}, "shortest_distances_of_other_pairs_Å": {"Na–Ba": 3.76, "Na–La": 3.8, "Na–Na": 3.98, "Ba–Ba": 3.98, "La–La": 3.98}, "lowest_mixture_of_other_formulas": [{"formula": "LaH3", "space_group": "P6_3cm", "share_of_atoms": 0.444, "formation_energy_eV_per_atom": -0.683, "structure_is_by_analogy": true}, {"formula": "BaH2", "space_group": "Pnma", "share_of_atoms": 0.333, "formation_energy_eV_per_atom": -0.637, "structure_is_from": "the Materials Project"}, {"formula": "NaH", "space_group": "Fm-3m", "share_of_atoms": 0.222, "formation_energy_eV_per_atom": -0.288, "structure_is_from": "the Materials Project"}], "energy_above_that_mixture_meV_per_atom": 25}, "notes_on_the_results": {"notes": ["Through its 6 H, Na shares edges with 3 Ba and 3 La, and corners with 3 Ba and 3 La. Through its 9 H, Ba shares faces with 2 Ba, edges with 3 Na and 6 La, and corners with 3 Na. Through its 9 H, La shares faces with 2 La, edges with 3 Na and 6 Ba, and corners with 3 Na.", "No moments survive from a start with parallel spins.", "The band gap is indirect, from Γ to a point near k = (0.33, 0.33, 0.3). The least direct gap lies at Γ. Here k is in the reciprocal axes of the conventional cell."]}, "run_times": {"relaxation_and_ground_state": ["r²SCAN single point, 2 runs (9 atoms): 5 s (72 k-points, spin-polarised) and 12 s (288 k-points) on 4 vCPUs.", "r²SCAN relaxation (9 atoms, 72 k-points, 6 steps): 8 s on 4 vCPUs (Intel Xeon 6975P-C).", "r²SCAN single point with band energies, 2 runs (9 atoms, 72 k-points): 13 s (bands at 75 k-points) and 13 s (bands at 55 k-points) on 4 vCPUs (Intel Xeon).", "Together these used 3.4 vCPU-minutes."]}}